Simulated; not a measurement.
{"formula": "Zn2GeO4", "space_group": "R-3", "property": "shifts of the vibrations at Γ with pressure", "method": {"name": "harmonic modes at Γ, from force constants by perturbation theory in r²SCAN, in cells with 2% less and more volume, with the shape and atoms relaxed", "program": "The DFT code, with our own scripts for the modes and their slopes", "known_error": "In our tests on 14 insulators without moments, half of 62 measured slopes, all under 10 cm⁻¹ per GPa, were met within 0.4, and nine in ten within 1.1."}, "notes": ["A Grüneisen parameter is −d ln ν/d ln V, and a slope is that times the frequency over the bulk modulus, both at zero pressure and 0 K.", "In our tests, two codes' Grüneisen parameters differed by up to 0.15 for lines above 170 cm⁻¹, and mostly by up to 0.4 for those from 90 to 150, and none under 90 was compared. For a line near 90 cm⁻¹ that pressure softens fast, they were −5.9 and −4.4.", "Polar modes are taken at their transverse frequencies.", "The remaining notes are on the crystal's structure and ground state.", "A real form can lie above another if it is made at high pressure or temperature. DFT can also misrank two forms, as r²SCAN puts rutile above anatase, and hcp Co above bcc.", "The gap in r²SCAN is typically 20 to 30% too narrow, by our tests."], "caution": "The crystal's structure or ground state is in some doubt; see the notes after the results.", "structure": {"cell": {"a": 14.249, "c": 9.516}, "sites": [["Zn", "18f", 0.0215, 0.2117, 0.0843], ["Zn", "18f", 0.0243, 0.2152, 0.4172], ["Ge", "18f", 0.0196, 0.2143, 0.7498], ["O", "18f", 0.0027, 0.3279, 0.7485], ["O", "18f", 0.0842, 0.2088, 0.9037], ["O", "18f", 0.0877, 0.2106, 0.5976], ["O", "18f", 0.1015, 0.2142, 0.2501]], "relaxed_in": "r²SCAN", "starting_structure": "a measured one from the Crystallography Open Database"}, "values": {"highest_mode_slope_cm-1_per_GPa": 6.7, "highest_mode_gruneisen_parameter": 1.03, "least_gruneisen_parameter_of_modes_from_50_cm-1": -4.6, "modes": [{"frequency_cm-1": 65, "symmetry": "Ag", "allowed_in": "Raman", "gruneisen_parameter": -0.7, "slope_cm-1_per_GPa": -0.4, "kinetic_energy_and_motion": "Zn 56%, Ge 27%, O 18%"}, {"frequency_cm-1": 68, "symmetry": "Eg", "allowed_in": "Raman", "gruneisen_parameter": -3.6, "slope_cm-1_per_GPa": -2.0, "kinetic_energy_and_motion": "Zn 41%, O 37%, Ge 23%"}, {"frequency_cm-1": 72, "symmetry": "Au", "allowed_in": "infrared", "gruneisen_parameter": -3.0, "slope_cm-1_per_GPa": -1.8, "kinetic_energy_and_motion": "Zn 75%"}, {"frequency_cm-1": 80, "symmetry": "Eg", "allowed_in": "Raman", "gruneisen_parameter": -1.2, "slope_cm-1_per_GPa": -0.8, "kinetic_energy_and_motion": "Zn 64%, Ge 19%, O 17%"}, {"frequency_cm-1": 91, "symmetry": "Eu", "allowed_in": "infrared", "gruneisen_parameter": -1.8, "slope_cm-1_per_GPa": -1.3, "kinetic_energy_and_motion": "Zn 55%, Ge 24%, O 22%"}, {"frequency_cm-1": 92, "symmetry": "Ag", "allowed_in": "Raman", "gruneisen_parameter": -2.5, "slope_cm-1_per_GPa": -1.9, "kinetic_energy_and_motion": "Zn 62%, O 32%"}, {"frequency_cm-1": 94, "symmetry": "Eg", "allowed_in": "Raman", "gruneisen_parameter": -1.3, "slope_cm-1_per_GPa": -1.0, "kinetic_energy_and_motion": "Zn 68%, Ge 16%, O 16%"}, {"frequency_cm-1": 99, "symmetry": "Eu", "allowed_in": "infrared", "gruneisen_parameter": -1.4, "slope_cm-1_per_GPa": -1.1, "kinetic_energy_and_motion": "Zn 79%, O 15%"}, {"frequency_cm-1": 103, "symmetry": "Ag", "allowed_in": "Raman", "gruneisen_parameter": -1.0, "slope_cm-1_per_GPa": -0.9, "kinetic_energy_and_motion": "Zn 65%, Ge 18%, O 17%"}, {"frequency_cm-1": 107, "symmetry": "Au", "allowed_in": "infrared", "gruneisen_parameter": -3.1, "slope_cm-1_per_GPa": -2.7, "kinetic_energy_and_motion": "O 45%, Zn 28%, Ge 26%"}, {"frequency_cm-1": 113, "symmetry": "Ag", "allowed_in": "Raman", "gruneisen_parameter": -2.7, "slope_cm-1_per_GPa": -2.5, "kinetic_energy_and_motion": "O 41%, Zn 37%, Ge 22%"}, {"frequency_cm-1": 114, "symmetry": "Au", "allowed_in": "infrared", "gruneisen_parameter": -3.5, "slope_cm-1_per_GPa": -3.2, "kinetic_energy_and_motion": "O 55%, Ge 24%, Zn 21%"}, {"frequency_cm-1": 115, "symmetry": "Eu", "allowed_in": "infrared", "gruneisen_parameter": -1.3, "slope_cm-1_per_GPa": -1.2, "kinetic_energy_and_motion": "Zn 59%, Ge 25%, O 16%"}, {"frequency_cm-1": 116, "symmetry": "Eg", "allowed_in": "Raman", "gruneisen_parameter": -1.3, "slope_cm-1_per_GPa": -1.2, "kinetic_energy_and_motion": "Zn 47%, Ge 28%, O 24%"}, {"frequency_cm-1": 125, "symmetry": "Au", "allowed_in": "infrared", "gruneisen_parameter": -4.6, "slope_cm-1_per_GPa": -4.7, "kinetic_energy_and_motion": "O 75%, Zn 24%"}, {"frequency_cm-1": 130, "symmetry": "Ag", "allowed_in": "Raman", "gruneisen_parameter": -1.6, "slope_cm-1_per_GPa": -1.7, "kinetic_energy_and_motion": "Zn 58%, O 22%, Ge 20%"}, {"frequency_cm-1": 142, "symmetry": "Eu", "allowed_in": "infrared", "gruneisen_parameter": -1.4, "slope_cm-1_per_GPa": -1.6, "kinetic_energy_and_motion": "O 49%, Zn 40%"}, {"frequency_cm-1": 143, "symmetry": "Eg", "allowed_in": "Raman", "gruneisen_parameter": -0.9, "slope_cm-1_per_GPa": -1.1, "kinetic_energy_and_motion": "Zn 55%, O 29%, Ge 16%"}, {"frequency_cm-1": 145, "symmetry": "Ag", "allowed_in": "Raman", "gruneisen_parameter": -1.7, "slope_cm-1_per_GPa": -2.1, "kinetic_energy_and_motion": "O 61%, Zn 32%"}, {"frequency_cm-1": 157, "symmetry": "Au", "allowed_in": "infrared", "gruneisen_parameter": -0.4, "slope_cm-1_per_GPa": -0.6, "kinetic_energy_and_motion": "Zn 65%, O 26%"}, {"frequency_cm-1": 162, "symmetry": "Ag", "allowed_in": "Raman", "gruneisen_parameter": -1.3, "slope_cm-1_per_GPa": -1.7, "kinetic_energy_and_motion": "Zn 54%, O 42%"}, {"frequency_cm-1": 172, "symmetry": "Eu", "allowed_in": "infrared", "gruneisen_parameter": -0.78, "slope_cm-1_per_GPa": -1.1, "kinetic_energy_and_motion": "O 58%, Zn 37%"}, {"frequency_cm-1": 176, "symmetry": "Eg", "allowed_in": "Raman", "gruneisen_parameter": -1.02, "slope_cm-1_per_GPa": -1.5, "kinetic_energy_and_motion": "O 75%, Zn 19%"}, {"frequency_cm-1": 183, "symmetry": "Au", "allowed_in": "infrared", "gruneisen_parameter": -0.87, "slope_cm-1_per_GPa": -1.3, "kinetic_energy_and_motion": "Zn 52%, O 46%"}, {"frequency_cm-1": 192, "symmetry": "Eg", "allowed_in": "Raman", "gruneisen_parameter": -0.14, "slope_cm-1_per_GPa": -0.2, "kinetic_energy_and_motion": "Zn 48%, O 48%"}, {"frequency_cm-1": 195, "symmetry": "Eu", "allowed_in": "infrared", "gruneisen_parameter": -0.74, "slope_cm-1_per_GPa": -1.2, "kinetic_energy_and_motion": "O 70%, Zn 26%"}, {"frequency_cm-1": 195, "symmetry": "Ag", "allowed_in": "Raman", "gruneisen_parameter": 0.11, "slope_cm-1_per_GPa": 0.2, "kinetic_energy_and_motion": "Zn 64%, O 27%"}, {"frequency_cm-1": 207, "symmetry": "Eu", "allowed_in": "infrared", "gruneisen_parameter": 0.66, "slope_cm-1_per_GPa": 1.1, "kinetic_energy_and_motion": "Zn 58%, O 34%"}, {"frequency_cm-1": 212, "symmetry": "Au", "allowed_in": "infrared", "gruneisen_parameter": -0.66, "slope_cm-1_per_GPa": -1.1, "kinetic_energy_and_motion": "O 67%, Zn 29%"}, {"frequency_cm-1": 213, "symmetry": "Eg", "allowed_in": "Raman", "gruneisen_parameter": 0.72, "slope_cm-1_per_GPa": 1.3, "kinetic_energy_and_motion": "Zn 62%, O 35%"}, {"frequency_cm-1": 221, "symmetry": "Eu", "allowed_in": "infrared", "gruneisen_parameter": 0.3, "slope_cm-1_per_GPa": 0.6, "kinetic_energy_and_motion": "Zn 50%, O 39%"}, {"frequency_cm-1": 224, "symmetry": "Au", "allowed_in": "infrared", "gruneisen_parameter": 0.33, "slope_cm-1_per_GPa": 0.6, "kinetic_energy_and_motion": "Zn 47%, O 39%"}, {"frequency_cm-1": 227, "symmetry": "Ag", "allowed_in": "Raman", "gruneisen_parameter": -0.5, "slope_cm-1_per_GPa": -0.9, "kinetic_energy_and_motion": "O 72%, Zn 25%"}, {"frequency_cm-1": 234, "symmetry": "Au", "allowed_in": "infrared", "gruneisen_parameter": 0.69, "slope_cm-1_per_GPa": 1.3, "kinetic_energy_and_motion": "Zn 86%"}, {"frequency_cm-1": 240, "symmetry": "Eg", "allowed_in": "Raman", "gruneisen_parameter": 0.2, "slope_cm-1_per_GPa": 0.4, "kinetic_energy_and_motion": "O 61%, Zn 34%"}, {"frequency_cm-1": 246, "symmetry": "Eu", "allowed_in": "infrared", "gruneisen_parameter": 0.02, "slope_cm-1_per_GPa": 0.1, "kinetic_energy_and_motion": "O 49%, Zn 37%"}, {"frequency_cm-1": 248, "symmetry": "Ag", "allowed_in": "Raman", "gruneisen_parameter": 1.31, "slope_cm-1_per_GPa": 2.7, "kinetic_energy_and_motion": "O 46%, Zn 38%, Ge 15%"}, {"frequency_cm-1": 257, "symmetry": "Eg", "allowed_in": "Raman", "gruneisen_parameter": 0.74, "slope_cm-1_per_GPa": 1.6, "kinetic_energy_and_motion": "Zn 67%, O 23%"}, {"frequency_cm-1": 271, "symmetry": "Ag", "allowed_in": "Raman", "gruneisen_parameter": 0.73, "slope_cm-1_per_GPa": 1.6, "kinetic_energy_and_motion": "Ge 55%, O 30%, Zn 16%"}, {"frequency_cm-1": 288, "symmetry": "Eu", "allowed_in": "infrared", "gruneisen_parameter": 0.97, "slope_cm-1_per_GPa": 2.3, "kinetic_energy_and_motion": "Ge 42%, Zn 36%, O 22%"}, {"frequency_cm-1": 290, "symmetry": "Au", "allowed_in": "infrared", "gruneisen_parameter": 1.3, "slope_cm-1_per_GPa": 3.1, "kinetic_energy_and_motion": "Zn 47%, Ge 41%"}, {"frequency_cm-1": 293, "symmetry": "Eg", "allowed_in": "Raman", "gruneisen_parameter": 0.68, "slope_cm-1_per_GPa": 1.6, "kinetic_energy_and_motion": "Ge 44%, O 32%, Zn 23%"}, {"frequency_cm-1": 296, "symmetry": "Au", "allowed_in": "infrared", "gruneisen_parameter": 0.84, "slope_cm-1_per_GPa": 2.1, "kinetic_energy_and_motion": "Ge 44%, Zn 37%, O 19%"}, {"frequency_cm-1": 303, "symmetry": "Eu", "allowed_in": "infrared", "gruneisen_parameter": 0.12, "slope_cm-1_per_GPa": 0.3, "kinetic_energy_and_motion": "O 50%, Ge 32%, Zn 18%"}, {"frequency_cm-1": 304, "symmetry": "Ag", "allowed_in": "Raman", "gruneisen_parameter": 0.97, "slope_cm-1_per_GPa": 2.4, "kinetic_energy_and_motion": "Zn 42%, Ge 37%, O 22%"}, {"frequency_cm-1": 311, "symmetry": "Eg", "allowed_in": "Raman", "gruneisen_parameter": 0.63, "slope_cm-1_per_GPa": 1.6, "kinetic_energy_and_motion": "Ge 39%, O 33%, Zn 28%"}, {"frequency_cm-1": 316, "symmetry": "Eu", "allowed_in": "infrared", "gruneisen_parameter": 0.4, "slope_cm-1_per_GPa": 1.1, "kinetic_energy_and_motion": "Ge 39%, O 37%, Zn 24%"}, {"frequency_cm-1": 319, "symmetry": "Au", "allowed_in": "infrared", "gruneisen_parameter": 0.39, "slope_cm-1_per_GPa": 1.0, "kinetic_energy_and_motion": "O 47%, Ge 39%"}, {"frequency_cm-1": 327, "symmetry": "Eg", "allowed_in": "Raman", "gruneisen_parameter": 0.24, "slope_cm-1_per_GPa": 0.6, "kinetic_energy_and_motion": "O 49%, Ge 36%, Zn 15%"}, {"frequency_cm-1": 362, "symmetry": "Ag", "allowed_in": "Raman", "gruneisen_parameter": 0.21, "slope_cm-1_per_GPa": 0.6, "kinetic_energy_and_motion": "O 53%, Ge 27%, Zn 20%"}, {"frequency_cm-1": 482, "symmetry": "Eu", "allowed_in": "infrared", "gruneisen_parameter": 1.96, "slope_cm-1_per_GPa": 7.8, "kinetic_energy_and_motion": "O 89%"}, {"frequency_cm-1": 489, "symmetry": "Au", "allowed_in": "infrared", "gruneisen_parameter": 1.62, "slope_cm-1_per_GPa": 6.5, "kinetic_energy_and_motion": "O 89%"}, {"frequency_cm-1": 489, "symmetry": "Eg", "allowed_in": "Raman", "gruneisen_parameter": 1.78, "slope_cm-1_per_GPa": 7.2, "kinetic_energy_and_motion": "O 90%"}, {"frequency_cm-1": 489, "symmetry": "Ag", "allowed_in": "Raman", "gruneisen_parameter": 1.92, "slope_cm-1_per_GPa": 7.7, "kinetic_energy_and_motion": "O 90%"}, {"frequency_cm-1": 522, "symmetry": "Eu", "allowed_in": "infrared", "gruneisen_parameter": 1.52, "slope_cm-1_per_GPa": 6.5, "kinetic_energy_and_motion": "O 88%"}, {"frequency_cm-1": 523, "symmetry": "Ag", "allowed_in": "Raman", "gruneisen_parameter": 1.65, "slope_cm-1_per_GPa": 7.1, "kinetic_energy_and_motion": "O 91%"}, {"frequency_cm-1": 526, "symmetry": "Eg", "allowed_in": "Raman", "gruneisen_parameter": 1.53, "slope_cm-1_per_GPa": 6.6, "kinetic_energy_and_motion": "O 91%"}, {"frequency_cm-1": 526, "symmetry": "Au", "allowed_in": "infrared", "gruneisen_parameter": 1.82, "slope_cm-1_per_GPa": 7.9, "kinetic_energy_and_motion": "O 87%"}, {"frequency_cm-1": 544, "symmetry": "Ag", "allowed_in": "Raman", "gruneisen_parameter": 1.58, "slope_cm-1_per_GPa": 7.1, "kinetic_energy_and_motion": "O 89%"}, {"frequency_cm-1": 545, "symmetry": "Eg", "allowed_in": "Raman", "gruneisen_parameter": 1.56, "slope_cm-1_per_GPa": 7.0, "kinetic_energy_and_motion": "O 91%"}, {"frequency_cm-1": 551, "symmetry": "Eu", "allowed_in": "infrared", "gruneisen_parameter": 1.58, "slope_cm-1_per_GPa": 7.2, "kinetic_energy_and_motion": "O 91%"}, {"frequency_cm-1": 552, "symmetry": "Au", "allowed_in": "infrared", "gruneisen_parameter": 1.41, "slope_cm-1_per_GPa": 6.4, "kinetic_energy_and_motion": "O 93%"}, {"frequency_cm-1": 567, "symmetry": "Eu", "allowed_in": "infrared", "gruneisen_parameter": 1.48, "slope_cm-1_per_GPa": 6.9, "kinetic_energy_and_motion": "O 93%"}, {"frequency_cm-1": 571, "symmetry": "Au", "allowed_in": "infrared", "gruneisen_parameter": 1.43, "slope_cm-1_per_GPa": 6.7, "kinetic_energy_and_motion": "O 96%"}, {"frequency_cm-1": 574, "symmetry": "Ag", "allowed_in": "Raman", "gruneisen_parameter": 1.39, "slope_cm-1_per_GPa": 6.6, "kinetic_energy_and_motion": "O 93%"}, {"frequency_cm-1": 587, "symmetry": "Eg", "allowed_in": "Raman", "gruneisen_parameter": 1.44, "slope_cm-1_per_GPa": 6.9, "kinetic_energy_and_motion": "O 94%"}, {"frequency_cm-1": 725, "symmetry": "Eu", "allowed_in": "infrared", "gruneisen_parameter": 1.12, "slope_cm-1_per_GPa": 6.7, "kinetic_energy_and_motion": "O 86%; stretches Ge–O"}, {"frequency_cm-1": 726, "symmetry": "Ag", "allowed_in": "Raman", "gruneisen_parameter": 1.11, "slope_cm-1_per_GPa": 6.7, "kinetic_energy_and_motion": "O 85%; stretches Ge–O"}, {"frequency_cm-1": 729, "symmetry": "Au", "allowed_in": "infrared", "gruneisen_parameter": 1.15, "slope_cm-1_per_GPa": 6.9, "kinetic_energy_and_motion": "O 86%; stretches Ge–O"}, {"frequency_cm-1": 733, "symmetry": "Eg", "allowed_in": "Raman", "gruneisen_parameter": 1.1, "slope_cm-1_per_GPa": 6.7, "kinetic_energy_and_motion": "O 85%; stretches Ge–O"}, {"frequency_cm-1": 737, "symmetry": "Ag", "allowed_in": "Raman", "gruneisen_parameter": 1.14, "slope_cm-1_per_GPa": 6.9, "kinetic_energy_and_motion": "O 86%; stretches Ge–O"}, {"frequency_cm-1": 737, "symmetry": "Au", "allowed_in": "infrared", "gruneisen_parameter": 1.17, "slope_cm-1_per_GPa": 7.1, "kinetic_energy_and_motion": "O 86%; stretches Ge–O"}, {"frequency_cm-1": 744, "symmetry": "Eg", "allowed_in": "Raman", "gruneisen_parameter": 1.08, "slope_cm-1_per_GPa": 6.6, "kinetic_energy_and_motion": "O 86%; stretches Ge–O"}, {"frequency_cm-1": 760, "symmetry": "Eu", "allowed_in": "infrared", "gruneisen_parameter": 1.0, "slope_cm-1_per_GPa": 6.2, "kinetic_energy_and_motion": "O 87%; stretches Ge–O"}, {"frequency_cm-1": 767, "symmetry": "Eg", "allowed_in": "Raman", "gruneisen_parameter": 1.01, "slope_cm-1_per_GPa": 6.4, "kinetic_energy_and_motion": "O 88%; stretches Ge–O"}, {"frequency_cm-1": 774, "symmetry": "Ag", "allowed_in": "Raman", "gruneisen_parameter": 1.0, "slope_cm-1_per_GPa": 6.4, "kinetic_energy_and_motion": "O 83%, Ge 16%; stretches Ge–O"}, {"frequency_cm-1": 779, "symmetry": "Au", "allowed_in": "infrared", "gruneisen_parameter": 1.0, "slope_cm-1_per_GPa": 6.4, "kinetic_energy_and_motion": "O 87%; stretches Ge–O"}, {"frequency_cm-1": 783, "symmetry": "Eu", "allowed_in": "infrared", "gruneisen_parameter": 1.0, "slope_cm-1_per_GPa": 6.4, "kinetic_energy_and_motion": "O 92%; stretches Ge–O"}, {"frequency_cm-1": 789, "symmetry": "Ag", "allowed_in": "Raman", "gruneisen_parameter": 1.0, "slope_cm-1_per_GPa": 6.5, "kinetic_energy_and_motion": "O 99%; stretches Ge–O"}, {"frequency_cm-1": 792, "symmetry": "Au", "allowed_in": "infrared", "gruneisen_parameter": 0.94, "slope_cm-1_per_GPa": 6.1, "kinetic_energy_and_motion": "O 96%; stretches Ge–O"}, {"frequency_cm-1": 795, "symmetry": "Eg", "allowed_in": "Raman", "gruneisen_parameter": 1.02, "slope_cm-1_per_GPa": 6.7, "kinetic_energy_and_motion": "O 96%; stretches Ge–O"}, {"frequency_cm-1": 797, "symmetry": "Eu", "allowed_in": "infrared", "gruneisen_parameter": 1.03, "slope_cm-1_per_GPa": 6.7, "kinetic_energy_and_motion": "O 90%; stretches Ge–O"}], "bulk_modulus_GPa": 122, "percent_change_of_axes_for_1_percent_of_volume": {"a": 0.37, "c": 0.25}}, "measured": ["Measured: bulk modulus 117.8 GPa (powder, 295 K, synchrotron X-ray diffraction in a diamond anvil cell)."], "ground_state": {"method": "r²SCAN", "program": "dft", "energy_above_hull_meV_per_atom": 8, "magnetic_order": "none"}, "notes_on_the_results": {"notes": ["A separate calculation of its harmonic spectrum, by frozen waves, found no imaginary mode at its own wavevectors.", "The remaining notes are on the crystal's structure and ground state.", "The crystal lies 8 meV per atom above another structure of this formula, one from Alexandria in space group P4_122."]}, "run_times": {"this_property": ["r²SCAN relaxation in a fixed cell, 5 runs (42 atoms, 80 k-points): from 17 s (2 steps) to 33 s (5 steps) on 16 vCPUs (AMD EPYC), summing to 2.0 min.", "r²SCAN DFPT Γ-point phonons with their ground state, 3 runs (42 atoms, 3×3×3 k-mesh): 88 s to 1.9 min each on 16 vCPUs (AMD EPYC), summing to 5.2 min.", "Together these used 1.9 vCPU-hours."]}}